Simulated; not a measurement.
{"formula": "MgInCr4Se8", "space_group": "F-43m", "property": "surface energy and work function", "of": {"face": "(1 1 0)", "terminations": ["2 Se, with Cr at 0.16 Å beneath it as cut", "MgInCr2Se4, with 2 Se at 1.71 Å beneath it as cut"]}, "method": {"name": "r²SCAN on a slab", "program": "dft", "known_error": "In our r²SCAN tests on four faces of Fe and Ni, work functions were 0.25 to 1.0 eV too low, and Fe's mean surface energy matched measurement; other magnets' are untested."}, "notes": ["The slab was started in the crystal's magnetic order, and no other was tried at the face.", "The surface stress is rough: in our test on one face of a metal, it went from 0.8 to 1.9 N/m with the mesh and the thickness.", "The moments are sizes, for each element's outermost atoms, however deep those lie. Each is within a sphere whose radius is about 0.4 of its atom's shortest bond, so a change in that bond at the face changes the value by that alone.", "The cut breaks 9.7 Cr–Se (2.55 to 2.59 Å), 1.2 In–Se (2.62 Å) and 1.2 Mg–Se (2.56 Å) bonds per nm², for the two new faces together.", "The slab's two sides differ, so its energy and stress are their means, and any pair of numbers is in the order of the terminations.", "The slab is bare and stoichiometric. A learned potential (PET-OMat) chose its cut and starting positions, from which r²SCAN relaxed it, with its middle held. A reconstruction may have been missed, and no other thickness was tried.", "The remaining notes are on the crystal's structure and ground state.", "Without a U, r²SCAN can turn an insulating sulfide or selenide with moments into a metal, as r²SCAN did GaV₄S₈ in our tests, though most such metals had no gap in HSE06 either.", "r²SCAN can give a metal moments that are too large, or that the real one lacks, and can choose the wrong order."], "caution": "Some of these results are doubtful; see the notes after them.", "structure": {"cell": {"a": 10.819}, "sites": [["Mg", "4a", 0, 0, 0], ["In", "4c", 0.25, 0.25, 0.25], ["Cr", "16e", 0.6277, 0.6277, 0.6277], ["Se", "16e", 0.3897, 0.3897, 0.3897], ["Se", "16e", 0.8633, 0.8633, 0.8633]], "relaxed_in": "r²SCAN", "starting_structure": "a guess, made by putting other elements into another crystal's structure, and relaxing or resizing it with learned potentials", "slab": {"atoms": 42, "thickness_A": 11.5, "surface_cell": {"a": 7.65, "b": 10.82, "gamma": 90.0}}}, "values": {"mean_surface_energy_J_per_m2": 0.69, "work_function_eV": [5.22, 4.51], "mean_tensile_surface_stress_averaged_over_directions_N_per_m": 0.3, "outer_atoms_move_out_from_slab_middle_A": [{"Se": 0.11}, {"Cr": -0.23, "Se": 0.12, "Mg": -0.64, "In": -1.01}], "moment_within_spheres_of_topmost_atoms_μB": [{"Cr": 2.95}, {"Cr": 3.31}], "their_moment_within_spheres_in_the_crystal_μB": [{"Cr": 3.1}, {"Cr": 3.1}]}, "ground_state": {"method": "r²SCAN", "program": "dft", "energy_above_hull_meV_per_atom": 12, "magnetic_order": "ferromagnetic"}, "notes_on_the_results": {"notes": ["Relaxing moves In atoms by up to 1.4 Å, so the values are of a face that has rearranged, and may no longer end as it was cut.", "Another cut of this face gives 0.7 J/m², as the mean of its two sides.", "The remaining notes are on the crystal's structure and ground state.", "The ground state's Fermi level lies about 0.8 eV above a gap of about 0.6 eV, with 1 electron between them for every 14 atoms."]}, "run_times": {"this_property": ["The learned potential PET-OMat, first guess at the structure, which DFT may not use (14 atoms): 7 s on 4 vCPUs (AMD EPYC).", "The learned potential PET-OMat, screening and relaxations of candidate slabs, 3 runs (at most 96 atoms): from 88 s (1 face) to 4.0 min (7 faces) on 16 vCPUs, summing to 7.6 min.", "r²SCAN relaxation in a fixed cell, 6 runs (spin-polarised, cell with vacuum): from 67 s (28 atoms, 25 k-points, 5 steps) to 7.9 min (84 atoms, 12 k-points, 7 steps) on 16 vCPUs, summing to 18 min.", "r²SCAN single point, 11 runs (spin-polarised): from 48 s (28 atoms, 64 k-points, cell with vacuum) to 4.8 min (28 atoms, 384 k-points) on 16 vCPUs (AMD EPYC), summing to 31 min.", "r²SCAN single point with band energies (56 atoms, 32 k-points, bands at 14 k-points, spin-polarised, cell with vacuum): 4.4 min on 16 vCPUs (AMD EPYC).", "Together these used 16 vCPU-hours.", "These runs were for 6 cuts of its faces together."]}}